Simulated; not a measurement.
{"material": "Cr₃Si on AlP(001)", "family": "semiconductors under one contact", "design": {"semiconductor": "AlP", "face": "(001)", "contact": "Cr3Si"}, "name": "Cr₃Si on AlP(001)", "semiconductor": "AlP", "semiconductor_face": "(001)", "contact": "Cr3Si", "contact_structure": "A15", "contact_space_group": "Pm-3n", "spin": "none, so any magnetic order is left out", "terminating_element": null, "segregated_element": null, "method": "Periodic cells of alternating semiconductor and contact, each with two interfaces and its own orientation of the contact, which takes the strain. The learned potential PET-MAD chose each cell's endings and arrangement. Our DFT code then relaxed all but the semiconductor's middle in r²SCAN (PAW, 480 eV). A barrier joins r²SCAN's Fermi level to the bulk's HSE06 band edges through the electrostatic potential in that middle, with spin–orbit coupling in the valence edge. It and the interface energy are means of the cell's two interfaces. The interface energy is against the bulk semiconductor and the strained contact, whose strain energy is the learned potential's, at the chemical potentials given, which are in the middle of any range that is left free, and against the pure element for any added atoms. That with no reservoir has each cell at the potentials that favour it least, of those that the two crystals allow. A relaxation has settled once its forces are under 0.12 eV/Å and the next step promises under 0.03 eV, or once they are under 0.35 eV/Å and two steps have gained under 0.03 eV.", "check_against_measurements": {"summary": "The calculated electron barriers were compared with 84 published values, for cleanly laid metals and a few silicides on 16 semiconductors, and their difference between two semiconductors under one contact was 0.42 eV off (root mean square), or 0.38 eV without two partly finished cases. Diamond, SiC, GaN and ZnO were then set aside, as their barriers had been 0.6 to 1.2 eV off in separate checks of changing the contact, and on the other eleven it was 0.30 eV off, against 0.58 eV for predicting none, with barriers that were 0.16 eV too low on average, and nearly 0.4 eV on ZnS, ZnTe and CdTe. The difference between two contacts on one III–V crystal was worse than predicting none, and so was that between two nitrides or other such compounds on Si or Ge. On Ge, counting a later comparison, six of the seven contacts that were calculated under 0.35 eV measure 0.49 to 0.60. The ordered alloys, InAs, GaSb, AlSb, AlP, BP, BAs, BeTe, CdSe, the polar faces of CdS, compound contacts on any of these but Si and Ge, hole barriers, interface energies and the effect of changing the face are unchecked.", "properties": {"electron barrier": {"bar": "missed, with an error in a change of 0.42 eV, against a bar of 0.40 and 1.50 for predicting no change, once two partly finished cases are counted", "least_change_taken_as_resolved": "0.45 eV"}}, "failed": {"a barrier's change between two contacts on one III–V crystal": "an error in a change of 0.22 eV, against a bar of 0.40 and 0.17 for predicting no change", "a barrier's change between two nitrides or other such compounds on Si or Ge": "an error in a change of 0.36 eV, against a bar of 0.40 and 0.26 for predicting no change"}}, "notes": ["with one cell, the barrier is that of the arrangement found, and another search could give a different one", "every interface is clean and at 0 K; the search lets the outer 3 to 4 Å of each crystal mix, which for a reactive metal can take up most or all of the contact, as that may be only 11 Å thick", "the search is short and can miss the lowest arrangement, and the barriers have no image lowering or band bending", "the k-mesh is shifted to leave out the zone's centre, so states at a band's very edge aren't sampled; a negative barrier means that the Fermi level lies in the band, and its size is rough", "VASP supplied the band edges' small steps from the k-mesh to the true extrema, and the spin–orbit shift"], "caution": "Some of these results are doubtful; see the notes after them.", "electron_barrier_eV": 0.58, "hole_barrier_eV": 1.68, "hse06_band_gap_eV": 2.26, "interface_energy_J_per_m2": 1.7, "interface_energy_with_no_reservoir_J_per_m2": 2.48, "values_are": "means over the cells", "cells_without_a_result": 0, "barrier_standard_error_eV": 0.14, "barrier_standard_error_is": "from the 0.14 eV by which such a contact's cells usually scatter", "chemical_potentials_against_the_elements_eV": {"Al": -0.75, "P": -0.75, "Cr": -0.23, "Si": -0.7}, "cells": [{"contact_face": "(110)", "contact_strains_percent": [5.8, -0.3], "area_angstrom2": 89.8, "formula": "Al48Cr90P54Si24", "electron_barrier_eV": 0.58, "hole_barrier_eV": 1.68, "interface_energy_J_per_m2": 1.7, "k_mesh": [4, 2, 1], "largest_force_eV_per_angstrom": 0.069, "relaxation_settled": true, "thickest_mixed_layer_angstrom": 0.0, "contact_atoms": 114, "contact_atoms_over_3.6_angstrom_from_the_semiconductors": 78, "structure_from_the_learned_potential": {"lattice_angstrom": [[7.738, 0.0, 0.0], [0.0, 11.608, 0.0], [-0.645, -5.696, 37.837]], "species": ["Cr", "Cr", "Cr", "Cr", "Cr", "Cr", "Si", "Si", "Si", "Si", "Si", "Si", "Cr", "Cr", "Cr", "Cr", "Cr", "Cr", "Cr", "Cr", "Cr", "Cr", "Cr", "Cr", "Cr", "Cr", "Cr", "Cr", "Cr", "Cr", "P", "P", "P", "P", "P", "P", "Al", "Al", "Al", "Al", "Al", "Al", "P", "P", "P", "P", "P", "P", "Al", "Al", "Al", "Al", "Al", "Al", "P", "P", "P", "P", "P", "P", "Al", "Al", "Al", "Al", "Al", "Al", "P", "P", "P", "P", "P", "P", "Al", "Al", "Al", "Al", "Al", "Al", "P", "P", "P", "P", "P", "P", "Al", "Al", "Al", "Al", "Al", "Al", "P", "P", "P", "P", "P", "P", "Al", "Al", "Al", "Al", "Al", "Al", "P", "P", "P", "P", "P", "P", "Al", "Al", "Al", "Al", "Al", "Al", "P", "P", "P", "P", "P", "P", "Al", "Al", "Al", "Al", "Al", "Al", "P", "P", "P", "P", "P", "P", "Cr", "Cr", "Cr", "Cr", "Cr", "Cr", "Cr", "Cr", "Cr", "Cr", "Cr", "Cr", "Cr", "Cr", "Cr", "Cr", "Cr", "Cr", "Si", "Si", "Si", "Si", "Si", "Si", "Cr", "Cr", "Cr", "Cr", "Cr", "Cr", "Cr", "Cr", "Cr", "Cr", "Cr", "Cr", "Cr", "Cr", "Cr", "Cr", "Cr", "Cr", "Si", "Si", "Si", "Si", "Si", "Si", "Cr", "Cr", "Cr", "Cr", "Cr", "Cr", "Cr", "Cr", "Cr", "Cr", "Cr", "Cr", "Cr", "Cr", "Cr", "Cr", "Cr", "Cr", "Si", "Si", "Si", "Si", "Si", "Si", "Cr", "Cr", "Cr", "Cr", "Cr", "Cr", "Cr", "Cr", "Cr", "Cr", "Cr", "Cr"], "cartesian_positions_angstrom": [[1.261, 1.343, -14.416], [6.466, 2.331, -14.416], [3.833, 9.077, -14.376], [1.29, 10.062, -14.386], [3.892, 6.202, -14.378], [6.44, 5.217, -14.379], [0.662, 3.779, -13.624], [7.066, 11.504, -13.622], [3.201, 11.484, -13.616], [4.529, 3.803, -13.609], [5.788, 7.629, -13.594], [1.938, 7.649, -13.591], [5.068, 1.312, -12.841], [2.66, 2.367, -12.836], [0.066, 6.235, -12.759], [7.657, 9.04, -12.757], [5.182, 10.097, -12.77], [2.543, 5.178, -12.76], [7.733, 1.838, -12.185], [1.253, 11.484, -12.103], [6.476, 3.794, -12.098], [2.528, 9.57, -12.061], [5.205, 5.716, -12.052], [3.865, 7.644, -12.037], [3.824, 0.405, -11.326], [1.332, 4.232, -11.304], [6.404, 11.043, -11.292], [3.902, 3.259, -11.3], [6.436, 8.149, -11.283], [1.321, 7.143, -11.266], [1.836, 1.803, -10.778], [5.897, 1.845, -10.771], [7.232, 5.64, -10.6], [0.51, 9.658, -10.599], [4.377, 9.628, -10.594], [3.351, 5.684, -10.586], [5.428, 5.793, -9.055], [2.314, 9.659, -9.048], [6.042, 9.727, -8.892], [1.694, 5.791, -8.886], [2.568, 1.96, -8.597], [5.165, 1.932, -8.584], [5.811, 7.719, -7.635], [1.974, 7.762, -7.598], [2.015, 11.518, -7.557], [5.715, 3.967, -7.54], [1.829, 3.906, -7.474], [5.874, 11.582, -7.45], [3.901, -0.026, -6.13], [3.811, 3.898, -6.138], [3.896, 7.739, -6.165], [0.088, -0.007, -6.146], [-0.099, 3.877, -6.139], [0.011, 7.739, -6.19], [3.869, 1.935, -4.788], [3.869, 5.804, -4.788], [3.869, 9.673, -4.788], [0.0, 1.935, -4.788], [0.0, 5.804, -4.788], [0.0, 9.673, -4.788], [5.804, 9.673, -3.42], [5.804, 1.935, -3.42], [5.804, 5.804, -3.42], [1.935, 9.673, -3.42], [1.935, 1.935, -3.42], [1.935, 5.804, -3.42], [5.804, 11.608, -2.052], [5.804, 3.869, -2.052], [5.804, 7.738, -2.052], [1.935, 11.608, -2.052], [1.935, 3.869, -2.052], [1.935, 7.738, -2.052], [0.0, 7.738, -0.684], [0.0, 0.0, -0.684], [0.0, 3.869, -0.684], [3.869, 7.738, -0.684], [3.869, 0.0, -0.684], [3.869, 3.869, -0.684], [0.0, 9.673, 0.684], [0.0, 1.935, 0.684], [0.0, 5.804, 0.684], [3.869, 9.673, 0.684], [3.869, 1.935, 0.684], [3.869, 5.804, 0.684], [1.935, 5.804, 2.052], [1.935, 9.673, 2.052], [1.935, 1.935, 2.052], [5.804, 5.804, 2.052], [5.804, 9.673, 2.052], [5.804, 1.935, 2.052], [1.935, 7.738, 3.42], [1.935, 11.608, 3.42], [1.935, 3.869, 3.42], [5.804, 7.738, 3.42], [5.804, 11.608, 3.42], [5.804, 3.869, 3.42], [3.869, 3.869, 4.788], [3.869, 7.738, 4.788], [3.869, 0.0, 4.788], [7.738, 3.869, 4.788], [7.738, 7.738, 4.788], [7.738, 0.0, 4.788], [3.825, 5.82, 6.165], [3.849, 9.664, 6.187], [3.875, 1.926, 6.154], [7.732, 5.812, 6.155], [7.758, 9.682, 6.187], [7.781, 1.918, 6.164], [5.828, 1.894, 7.474], [5.779, 5.842, 7.475], [5.803, 9.671, 7.518], [1.969, 1.927, 7.552], [1.898, 5.813, 7.554], [1.934, 9.67, 7.603], [5.808, 3.867, 8.73], [5.713, 7.752, 8.91], [5.89, 11.592, 8.908], [1.936, 3.869, 8.933], [2.137, 0.012, 9.006], [1.721, 7.727, 9.01], [3.958, 3.852, 10.22], [3.727, 7.676, 10.221], [0.134, 0.057, 10.223], [7.655, 3.878, 10.223], [4.111, 0.122, 10.502], [7.486, 7.609, 10.512], [7.667, 9.732, 11.848], [3.922, 9.627, 11.849], [5.102, 2.054, 11.878], [6.483, 5.694, 11.881], [1.147, 1.988, 11.928], [2.706, 5.764, 11.927], [1.888, 11.116, 12.533], [1.972, 8.246, 12.534], [4.592, 7.258, 12.545], [7.002, 0.5, 12.547], [4.45, 4.283, 12.575], [7.139, 3.467, 12.577], [7.107, 7.725, 13.268], [4.484, 0.026, 13.27], [0.699, 5.806, 13.337], [3.155, 1.948, 13.341], [5.797, 9.682, 13.348], [1.928, 3.875, 13.359], [0.692, 10.219, 13.998], [3.161, 9.143, 14.002], [0.554, 1.431, 14.076], [3.295, 6.324, 14.076], [5.787, 2.438, 14.104], [5.802, 5.316, 14.106], [2.571, 0.008, 14.854], [1.282, 7.747, 14.853], [5.173, 7.763, 14.862], [6.419, 11.599, 14.864], [7.73, 3.878, 14.889], [3.861, 3.876, 14.89], [7.111, 6.295, 15.631], [1.937, 2.422, 15.638], [1.914, 5.326, 15.637], [4.478, 1.454, 15.635], [4.52, 10.174, 15.639], [7.07, 9.183, 15.639], [4.515, 5.814, 16.419], [7.077, 1.936, 16.421], [1.927, 9.68, 16.396], [5.794, 3.877, 16.452], [0.631, 0.007, 16.426], [3.22, 7.75, 16.425], [5.818, 8.243, 17.188], [0.648, 4.366, 17.21], [3.217, 0.491, 17.204], [0.635, 7.264, 17.203], [3.201, 3.383, 17.211], [5.772, 11.119, 17.191], [2.575, 5.813, 17.98], [5.147, 1.937, 17.988], [7.735, 9.688, 17.975], [6.445, 5.817, 17.984], [1.277, 1.94, 17.985], [3.859, 9.679, 17.977], [4.514, 4.358, 18.77], [7.094, 0.492, 18.77], [1.935, 8.231, 18.755], [4.497, 7.258, 18.763], [7.074, 3.39, 18.772], [1.919, 11.13, 18.762], [1.926, 3.875, 19.541], [4.507, 0.006, 19.539], [7.088, 7.748, 19.531], [3.214, 1.942, 19.563], [5.798, 9.685, 19.554], [0.637, 5.811, 19.557], [3.227, 6.295, 20.322], [5.804, 2.427, 20.335], [0.65, 10.169, 20.324], [5.782, 5.323, 20.328], [0.625, 1.454, 20.334], [3.21, 9.203, 20.326], [7.725, 3.872, 21.116], [2.573, 0.011, 21.115], [5.149, 7.746, 21.099], [3.86, 3.875, 21.117], [6.447, 0.013, 21.116], [1.289, 7.752, 21.098], [1.94, 2.431, 21.91], [4.525, 10.176, 21.893], [7.097, 6.303, 21.889], [1.906, 5.315, 21.895], [4.492, 1.45, 21.909], [7.077, 9.19, 21.887], [7.087, 1.942, 22.68], [1.94, 9.685, 22.658], [4.497, 5.809, 22.656], [0.646, 0.016, 22.695], [3.218, 7.75, 22.676], [5.788, 3.872, 22.695]]}, "structure_relaxed_in_r2scan": {"lattice_angstrom": [[7.738, 0.0, 0.0], [0.0, 11.608, 0.0], [-0.652, -5.646, 37.781]], "species": ["Cr", "Cr", "Cr", "Cr", "Cr", "Cr", "Si", "Si", "Si", "Si", "Si", "Si", "Cr", "Cr", "Cr", "Cr", "Cr", "Cr", "Cr", "Cr", "Cr", "Cr", "Cr", "Cr", "Cr", "Cr", "Cr", "Cr", "Cr", "Cr", "P", "P", "P", "P", "P", "P", "Al", "Al", "Al", "Al", "Al", "Al", "P", "P", "P", "P", "P", "P", "Al", "Al", "Al", "Al", "Al", "Al", "P", "P", "P", "P", "P", "P", "Al", "Al", "Al", "Al", "Al", "Al", "P", "P", "P", "P", "P", "P", "Al", "Al", "Al", "Al", "Al", "Al", "P", "P", "P", "P", "P", "P", "Al", "Al", "Al", "Al", "Al", "Al", "P", "P", "P", "P", "P", "P", "Al", "Al", "Al", "Al", "Al", "Al", "P", "P", "P", "P", "P", "P", "Al", "Al", "Al", "Al", "Al", "Al", "P", "P", "P", "P", "P", "P", "Al", "Al", "Al", "Al", "Al", "Al", "P", "P", "P", "P", "P", "P", "Cr", "Cr", "Cr", "Cr", "Cr", "Cr", "Cr", "Cr", "Cr", "Cr", "Cr", "Cr", "Cr", "Cr", "Cr", "Cr", "Cr", "Cr", "Si", "Si", "Si", "Si", "Si", "Si", "Cr", "Cr", "Cr", "Cr", "Cr", "Cr", "Cr", "Cr", "Cr", "Cr", "Cr", "Cr", "Cr", "Cr", "Cr", "Cr", "Cr", "Cr", "Si", "Si", "Si", "Si", "Si", "Si", "Cr", "Cr", "Cr", "Cr", "Cr", "Cr", "Cr", "Cr", "Cr", "Cr", "Cr", "Cr", "Cr", "Cr", "Cr", "Cr", "Cr", "Cr", "Si", "Si", "Si", "Si", "Si", "Si", "Cr", "Cr", "Cr", "Cr", "Cr", "Cr", "Cr", "Cr", "Cr", "Cr", "Cr", "Cr"], "cartesian_positions_angstrom": [[1.289, 1.294, -14.388], [6.453, 2.269, -14.389], [3.852, 9.026, -14.358], [1.28, 9.994, -14.359], [3.889, 6.139, -14.353], [6.462, 5.172, -14.35], [0.675, 3.728, -13.598], [7.066, 11.439, -13.603], [3.215, 11.435, -13.598], [4.527, 3.731, -13.586], [5.812, 7.586, -13.573], [1.933, 7.58, -13.574], [5.085, 1.25, -12.825], [2.657, 2.315, -12.817], [0.056, 6.168, -12.761], [7.69, 9.001, -12.765], [5.187, 10.021, -12.782], [2.558, 5.145, -12.77], [7.734, 1.777, -12.156], [1.263, 11.43, -12.086], [6.478, 3.734, -12.079], [2.521, 9.508, -12.044], [5.217, 5.665, -12.03], [3.874, 7.591, -12.037], [3.764, 0.271, -11.303], [1.293, 4.113, -11.27], [6.438, 11.041, -11.268], [3.965, 3.287, -11.268], [6.362, 8.013, -11.245], [1.395, 7.156, -11.23], [1.858, 1.76, -10.757], [5.882, 1.778, -10.744], [7.297, 5.633, -10.552], [0.451, 9.542, -10.543], [4.391, 9.579, -10.579], [3.352, 5.599, -10.557], [5.434, 5.793, -9.084], [2.307, 9.658, -9.075], [6.069, 9.699, -8.907], [1.674, 5.807, -8.894], [2.566, 1.944, -8.565], [5.16, 1.957, -8.553], [5.809, 7.706, -7.624], [1.981, 7.774, -7.591], [1.992, 11.498, -7.548], [5.735, 3.988, -7.533], [1.844, 3.918, -7.482], [5.856, 11.574, -7.47], [3.895, -0.039, -6.144], [3.818, 3.909, -6.151], [3.895, 7.739, -6.174], [0.06, -0.008, -6.158], [-0.076, 3.88, -6.15], [0.014, 7.738, -6.2], [3.869, 1.935, -4.788], [3.869, 5.804, -4.788], [3.869, 9.673, -4.788], [0.0, 1.935, -4.788], [0.0, 5.804, -4.788], [0.0, 9.673, -4.788], [5.804, 9.673, -3.42], [5.804, 1.935, -3.42], [5.804, 5.804, -3.42], [1.935, 9.673, -3.42], [1.935, 1.935, -3.42], [1.935, 5.804, -3.42], [5.804, 11.608, -2.052], [5.804, 3.869, -2.052], [5.804, 7.738, -2.052], [1.935, 11.608, -2.052], [1.935, 3.869, -2.052], [1.935, 7.738, -2.052], [0.0, 7.738, -0.684], [0.0, 0.0, -0.684], [0.0, 3.869, -0.684], [3.869, 7.738, -0.684], [3.869, 0.0, -0.684], [3.869, 3.869, -0.684], [0.0, 9.673, 0.684], [0.0, 1.935, 0.684], [0.0, 5.804, 0.684], [3.869, 9.673, 0.684], [3.869, 1.935, 0.684], [3.869, 5.804, 0.684], [1.935, 5.804, 2.052], [1.935, 9.673, 2.052], [1.935, 1.935, 2.052], [5.804, 5.804, 2.052], [5.804, 9.673, 2.052], [5.804, 1.935, 2.052], [1.935, 7.738, 3.42], [1.935, 11.608, 3.42], [1.935, 3.869, 3.42], [5.804, 7.738, 3.42], [5.804, 11.608, 3.42], [5.804, 3.869, 3.42], [3.869, 3.869, 4.788], [3.869, 7.738, 4.788], [3.869, 0.0, 4.788], [7.738, 3.869, 4.788], [7.738, 7.738, 4.788], [7.738, 0.0, 4.788], [3.835, 5.818, 6.157], [3.846, 9.662, 6.174], [3.863, 1.93, 6.147], [7.744, 5.809, 6.147], [7.76, 9.685, 6.174], [7.773, 1.92, 6.158], [5.814, 1.891, 7.476], [5.794, 5.848, 7.476], [5.803, 9.673, 7.512], [1.959, 1.907, 7.557], [1.91, 5.833, 7.556], [1.934, 9.672, 7.608], [5.807, 3.87, 8.739], [5.752, 7.754, 8.902], [5.854, 11.593, 8.902], [1.936, 3.871, 8.906], [2.133, 0.012, 9.012], [1.732, 7.726, 9.014], [3.944, 3.838, 10.197], [3.756, 7.704, 10.206], [0.109, 0.039, 10.206], [7.669, 3.897, 10.2], [4.112, 0.099, 10.547], [7.492, 7.641, 10.549], [7.725, 9.755, 11.829], [3.874, 9.596, 11.828], [5.128, 2.054, 11.803], [6.469, 5.689, 11.804], [1.133, 1.939, 11.896], [2.726, 5.806, 11.897], [1.973, 11.189, 12.499], [1.887, 8.162, 12.497], [4.637, 7.324, 12.513], [6.962, 0.421, 12.513], [4.423, 4.289, 12.527], [7.173, 3.455, 12.529], [7.104, 7.726, 13.259], [4.494, 0.019, 13.259], [0.71, 5.813, 13.301], [3.149, 1.932, 13.302], [5.799, 9.676, 13.314], [1.93, 3.873, 13.338], [0.682, 10.197, 14.014], [3.18, 9.156, 14.014], [0.577, 1.431, 14.071], [3.281, 6.315, 14.072], [5.781, 2.419, 14.045], [5.817, 5.326, 14.045], [2.563, -0.003, 14.821], [1.297, 7.748, 14.82], [5.162, 7.753, 14.841], [6.436, 11.598, 14.842], [7.712, 3.864, 14.847], [3.886, 3.882, 14.847], [7.102, 6.295, 15.602], [1.93, 2.422, 15.601], [1.929, 5.323, 15.6], [4.495, 1.449, 15.602], [4.509, 10.163, 15.599], [7.089, 9.188, 15.599], [4.522, 5.814, 16.391], [7.074, 1.93, 16.39], [1.931, 9.677, 16.368], [5.798, 3.872, 16.41], [0.637, 0.001, 16.393], [3.222, 7.747, 16.393], [5.809, 8.229, 17.171], [0.646, 4.359, 17.173], [3.214, 0.489, 17.17], [0.647, 7.259, 17.168], [3.211, 3.384, 17.172], [5.79, 11.124, 17.173], [2.576, 5.81, 17.953], [5.145, 1.934, 17.957], [7.734, 9.68, 17.951], [6.452, 5.809, 17.956], [1.281, 1.934, 17.954], [3.867, 9.677, 17.951], [4.513, 4.357, 18.728], [7.089, 0.49, 18.731], [1.935, 8.227, 18.722], [4.507, 7.257, 18.726], [7.083, 3.386, 18.728], [1.927, 11.128, 18.728], [1.928, 3.87, 19.502], [4.51, 0.003, 19.501], [7.09, 7.744, 19.495], [3.217, 1.937, 19.524], [5.802, 9.68, 19.521], [0.638, 5.805, 19.522], [3.219, 6.29, 20.294], [5.802, 2.422, 20.299], [0.646, 10.166, 20.297], [5.79, 5.317, 20.295], [0.636, 1.451, 20.3], [3.222, 9.197, 20.296], [7.729, 3.867, 21.072], [2.581, 0.008, 21.075], [5.154, 7.74, 21.062], [3.858, 3.866, 21.071], [6.447, 0.008, 21.076], [1.285, 7.746, 21.061], [1.93, 2.422, 21.863], [4.521, 10.168, 21.856], [7.09, 6.295, 21.853], [1.918, 5.317, 21.851], [4.508, 1.45, 21.866], [7.087, 9.191, 21.851], [7.089, 1.937, 22.646], [1.942, 9.677, 22.623], [4.496, 5.804, 22.618], [0.65, 0.008, 22.657], [3.219, 7.743, 22.637], [5.788, 3.867, 22.653]]}}], "notes_on_the_results": {"notes": ["in cell 1 the two interfaces together are rich in the semiconductor's anions, as the search could choose among a face's endings and add atoms; a real contact with fewer to draw on could have another barrier", "the search could add or remove atoms at the chemical potentials given, as if from a reservoir, and the interface energy includes what that gained; had the two crystals been their only source, with pure elements left over, the same cells would give 2.48 J/m², or less if those elements reacted in turn"]}, "run_times": ["structure search with the learned potential PET-MAD, 2 runs (170 to 216 atoms): 925 to 1,272 s each on 16 vCPUs (AMD EPYC).", "r²SCAN relaxation in our DFT code (216 atoms): 479 s on 16 vCPUs (AMD EPYC).", "r²SCAN single point in our DFT code (216 atoms): 1,039 s on 16 vCPUs (AMD EPYC)."]}